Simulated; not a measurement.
{"formula": "CuNiTe4", "space_group": "C2/m", "property": "orbital make-up of the electronic states", "method": {"name": "r²SCAN, with Löwdin's projections of the states", "program": "our DFT code", "known_error": "In our tests on 61 crystals, our DFT code and VASP agreed within 0.05 eV on a centre and 1 point on a share nine times in ten, but another choice of orbitals often changes a share by 10 to 60% of itself, and typically moves a centre by 0.1 eV, or by 0.3 for an early metal's d and 0.7 for a metal's p."}, "notes": ["Our DFT code projects the states on free atoms' orbitals, made orthogonal by Löwdin's method, and our own script averages over energy, so counts and shares are approximate.", "A shell's centre is the mean energy of the middle 80% of its filled states, over all its element's atoms, and its marks are the means around their 10% and 90% points. Its count includes its share of the bonds, so a formally empty shell has one too.", "Energies are from the Fermi level, and states are counted down to −12 eV, or −17 for Te 5s and Te 5p. A shell may have gaps between its marks, so its centre is a mean and needn't be a level. Weight in a distant band can pull a mark far out, and the centre too.", "Densities of states are of both spins, and are converged to about 5%, except beside narrow peaks and in dips. Those at the Fermi level are averaged over about 0.1 eV, so beside a steep edge they take in its tail.", "The rest of the states lies in shells that aren't named, such as most elements' outer s, or in no orbital, as between the atoms. Most metals' empty p shells aren't projected on, so their neighbours' counts and shares take in part of that weight.", "These states are calculated without spin–orbit coupling, which would split Te 5p."], "values": {"filled_shells": {"Cu 3d": {"electrons_per_atom": 9.7, "centre_eV": -3.35, "lower_mark_eV": -4.3, "upper_mark_eV": -2.3}, "Ni 3d": {"electrons_per_atom": 8.8, "centre_eV": -2.45, "lower_mark_eV": -3.8, "upper_mark_eV": -1.4}, "Te 5s": {"electrons_per_atom": 1.9, "centre_eV": -11.67, "lower_mark_eV": -13.1, "upper_mark_eV": -7.2}, "Te 5p": {"electrons_per_atom": 4.2, "centre_eV": -3.45, "lower_mark_eV": -6.0, "upper_mark_eV": -0.8}}, "states_at_the_fermi_level_per_eV_per_atom": 0.44, "mean_states_per_eV_per_atom_in_ranges_from_the_fermi_level": {"−1.5 to 0 eV": 0.54, "−0.3 to 0 eV": 0.48, "0 to 0.3 eV": 0.45, "0 to 1.5 eV": 0.6}, "shares_at_the_fermi_level_percent": {"Te 5p": 68, "Ni 3d": 17, "Cu 3d": 6, "Te 5s": 3, "the rest": 5}, "states_at_the_fermi_level_per_eV_per_atom_of_its_element": {"Cu 3d": 0.16, "Ni 3d": 0.45, "Te 5s": 0.021, "Te 5p": 0.45}}, "structure": {"cell": {"a": 12.374, "b": 3.94, "c": 6.868, "beta": 121.95}, "sites": [["Cu", "2a", 0, 0, 0], ["Ni", "2d", 0, 0.5, 0.5], ["Te", "4i", 0.1188, 0, 0.441], ["Te", "4i", 0.362, 0, 0.0587]], "relaxed_in": "r²SCAN", "starting_structure": "a calculated one from the Alexandria database"}, "ground_state": {"method": "r²SCAN", "program": "our DFT code", "energy_above_hull_meV_per_atom": 38, "magnetic_order": "none"}, "notes_on_the_results": {"notes": ["Within 1.5 eV of the Fermi level the density of states, per eV and atom and averaged over about 0.1 eV, is highest (0.88) at the lower end of that range. Within 1.5 eV of the Fermi level it is lowest (0.43) at +0.05 eV."]}, "run_times": {"this_property": ["Our DFT code, r²SCAN single point with density of states (6 atoms, 10×10×10 k-mesh, 19×19×19 k-mesh for the density of states): 66 s on 16 vCPUs (AMD EPYC)."]}}